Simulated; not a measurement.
{"formula": "PbTi2O6", "space_group": "C2/m", "property": "Seebeck coefficient against doping and temperature", "of": {"carriers": "electrons"}, "method": {"name": "Boltzmann equation at a constant relaxation time, on HSE06's bands with spin–orbit coupling, as our own script fitted them to its levels and r²SCAN's", "program": "The DFT code and BoltzTraP2 26.3.1"}, "notes": ["BoltzTraP2 interpolated the bands from 473 k-points that symmetry leaves distinct, and misses further points near the edges by about 1 meV.", "Each mass is that of one parabolic band with as many electrons and the same conductivity or Seebeck coefficient.", "The values without an axis are for grains of all orientations side by side. In so low a symmetry the axes are the conductivity's principal ones, which are found anew at each doping and temperature.", "While one sign of carrier conducts, the coefficient depends on how the relaxation time changes with energy, and not on its length. The second set of values has scattering in proportion to the density of states, which in doped crystals missed measurements by more, nearly always falling short, and sometimes had the wrong sign.", "Doping only moves the Fermi level in the static crystal's bands, which is crude at 10²¹ per cm³. Phonon drag and polarons are left out, and whether the crystal can be so doped or so heated isn't calculated.", "The remaining notes are on the crystal's structure and ground state.", "The gap in r²SCAN is typically 20 to 30% too narrow, by our tests."], "caution": "Some of these results are doubtful; see the notes after them.", "structure": {"cell": {"a": 9.827, "b": 3.657, "c": 6.711, "beta": 115.84}, "sites": [["Pb", "2a", 0, 0, 0], ["Ti", "4i", 0.177, 0, 0.6155], ["O", "4i", 0.0156, 0, 0.6932], ["O", "4i", 0.2899, 0, 0.4145], ["O", "4i", 0.3484, 0, 0.8946]], "relaxed_in": "r²SCAN", "starting_structure": "a calculated one, made by putting other elements into a structure from the Materials Project or the Crystallography Open Database and relaxing it with the learned potential PET-OMat"}, "values": {"net_doping_per_cm3": [1e+18, 1e+19, 1e+20, 1e+21], "seebeck_coefficient_microvolt_per_K": {"300 K": [-454, -261, -102, -38], "600 K": [-562, -366, -188, -70], "900 K": [-632, -435, -248, -95]}, "seebeck_coefficient_with_scattering_by_density_of_states_microvolt_per_K": {"300 K": [-399, -209, -59, -33], "600 K": [-490, -294, -116, -52], "900 K": [-551, -354, -170, -68]}, "seebeck_coefficient_by_axis_microvolt_per_K": {"best conducting": {"300 K": [-456, -262, -104, -39], "600 K": [-566, -370, -193, -71], "900 K": [-637, -440, -253, -95]}, "second": {"300 K": [-457, -264, -105, -41], "600 K": [-567, -370, -193, -75], "900 K": [-638, -441, -254, -103]}, "third": {"300 K": [-443, -249, -86, -21], "600 K": [-536, -339, -158, -42], "900 K": [-595, -397, -208, -65]}}, "conductivity_over_relaxation_time_1e18_per_ohm_m_s": {"300 K": [0.042, 0.42, 4.0, 35], "600 K": [0.04, 0.4, 3.8, 34], "900 K": [0.038, 0.38, 3.7, 33]}, "conductivity_over_relaxation_time_by_axis_1e18_per_ohm_m_s": {"best conducting": {"300 K": [0.071, 0.7, 6.8, 66], "600 K": [0.068, 0.68, 6.7, 64], "900 K": [0.066, 0.66, 6.5, 62]}, "second": {"300 K": [0.035, 0.35, 3.4, 31], "600 K": [0.034, 0.34, 3.3, 31], "900 K": [0.033, 0.33, 3.2, 31]}, "third": {"300 K": [0.021, 0.2, 1.7, 7.2], "600 K": [0.017, 0.17, 1.5, 7.1], "900 K": [0.014, 0.14, 1.2, 6.9]}}, "fermi_level_above_the_conduction_band_bottom_eV": {"300 K": [-0.07, -0.01, 0.1, 0.34], "600 K": [-0.2, -0.08, 0.07, 0.34], "900 K": [-0.36, -0.18, 0.02, 0.32]}, "conductivity_mass_in_electron_masses": {"300 K": [0.67, 0.67, 0.71, 0.81], "600 K": [0.71, 0.71, 0.74, 0.83], "900 K": [0.75, 0.75, 0.77, 0.85]}, "seebeck_mass_in_electron_masses": {"300 K": [0.74, 0.74, 0.79, 1.3], "600 K": [0.85, 0.86, 0.94, 1.2], "900 K": [0.98, 0.98, 1.0, 1.1]}, "highest_power_factor_over_relaxation_time_1e10_W_per_m_K2_s": {"300 K": 7.0, "600 K": 20, "900 K": 34}, "doping_at_that_power_factor_per_cm3": {"300 K": 6e+20, "600 K": 6e+20, "900 K": 6e+20}, "seebeck_coefficient_at_that_power_factor_microvolt_per_K": {"300 K": -59, "600 K": -100, "900 K": -132}, "with_a_coefficient_of_at_least_100_microvolt_per_K": {"highest_power_factor_over_relaxation_time_1e10_W_per_m_K2_s": {"300 K": 4.1}, "doping_at_that_power_factor_per_cm3": {"300 K": 8e+19}, "seebeck_coefficient_at_that_power_factor_microvolt_per_K": {"300 K": -112}}, "gap_of_these_bands_eV": 2.24}, "ground_state": {"method": "r²SCAN", "program": "dft", "energy_above_hull_meV_per_atom": 17, "magnetic_order": "none"}, "notes_on_the_results": {"notes": ["The bands are r²SCAN's, corrected by a fit to HSE06's own levels at 61 k-points. Near the edges the fit misses a point that is left out of it by about 7 meV, on average.", "The bands have a gap of 2.24 eV, against a gap of 1.42 eV in r²SCAN with spin–orbit coupling.", "Within 0.3 eV of their bottom, the conduction bands have minima at the zone-boundary point k = (1, 0, 0) (one valley) and at Γ (one valley, 0.22 eV higher). Here k is in the reciprocal axes of the conventional cell. Near the valence band's top the fit misses one of HSE06's own levels by 42 meV. Valleys with a barrier of under 15 meV between them count as one.", "The highest power factor is sought among the dopings of 10¹⁷ to 10²¹ per cm³ that give the coefficient the carriers' own sign, and leave the Fermi level within 0.5 eV of the gap. At 300 K its coefficient is under 100 μV/K in size, so the carriers' own conduction of heat would leave a poor thermoelectric."], "on_the_method": {"known_error": "In our only tests with gaps over 1 eV in r²SCAN, on three oxides and TiCoSb, whose gaps reach 2.2 eV, it fell short of all 14 measured coefficients, typically by a third."}}, "run_times": {"this_property": ["r²SCAN+SOC single point with band energies, 7 runs (9 atoms, 100 k-points): from 7 s (bands at 15 k-points) to 19 s (bands at 151 k-points) on 16 vCPUs (AMD EPYC), summing to 91 s.", "Gaussian-process model of a hybrid's correction to the bands, 3 runs: 2 to 3 s each on 4 vCPUs (AMD EPYC), summing to 7 s.", "HSE06+SOC single point with band energies, 2 runs (9 atoms, 45 k-points, light settings): 54 s (bands at 26 k-points) and 59 s (bands at 20 k-points) on 16 vCPUs (AMD EPYC).", "BoltzTraP2, band interpolation and Boltzmann transport (9 atoms, 7 bands, 473 irreducible k-points): 11 s on 4 vCPUs (AMD EPYC).", "BoltzTraP2, band interpolation and search for valleys (9 atoms, 7 bands, 473 irreducible k-points): 8 s on 4 vCPUs (AMD EPYC).", "Together these used 56 vCPU-minutes."]}}